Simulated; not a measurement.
{"formula": "Ta6MnFe", "space_group": "I4/mmm", "property": "plasma frequency and Fermi velocity", "method": {"name": "r²SCAN", "program": "The DFT code and BoltzTraP2 26.3.1", "known_error": "In our tests on 28 metals, its plasma frequencies missed the measured ones by 13% in the median and were mostly too high, most of all in the magnets Fe and FeSn, at 1.7 and 2.6 times the measured."}, "notes": ["BoltzTraP2 interpolated the bands from 216 irreducible k-points. The sums over the Fermi surface are at 300 K, without spin–orbit coupling. The plasma frequency is Drude's, unscreened. All electrons are taken to have one mean free path λ, which isn't calculated. Correlations that make electrons heavier are left out.", "These are the figures of the magnetic order that is given, and can change much with that order.", "The remaining notes are on the crystal's structure and ground state.", "r²SCAN puts the magnetic metals Cr, Fe and Co too low in energy beside many of their compounds, so one that has been made can seem unstable, most of all where that element is among its competing phases.", "r²SCAN can give a metal moments that are too large, or that the real one lacks, and can choose the wrong order."], "caution": "The crystal's structure or ground state is in some doubt; see the notes after the results.", "structure": {"cell": {"a": 4.439, "c": 13.164}, "sites": [["Ta", "4e", 0, 0, 0.2498], ["Ta", "8g", 0, 0.5, 0.1144], ["Mn", "2a", 0, 0, 0], ["Fe", "2b", 0, 0, 0.5]], "relaxed_in": "r²SCAN", "starting_structure": "a calculated one from the Alexandria database"}, "values": {"plasma_frequency_eV": 4.56, "rms_fermi_velocity_1e5_m_per_s": 4.95, "resistivity_times_mean_free_path_1e-16_ohm_m2": 12.7, "lowest_plasma_frequency_eV": 3.13, "highest_plasma_frequency_eV": 5.13, "resistivity_times_mean_free_path_along_best_axis_1e-16_ohm_m2": 10.2, "resistivity_times_mean_free_path_along_worst_axis_1e-16_ohm_m2": 24.5}, "ground_state": {"method": "r²SCAN", "program": "dft", "energy_above_hull_meV_per_atom": 54, "magnetic_order": "antiferromagnetic", "kind_of_order_is_decided_in_this_method": false}, "notes_on_the_results": {"notes": ["The plasma frequency is 5.13 eV in the ab plane and 3.13 along c, with a root mean square of 4.56. On their own k-mesh, these sums have 0.53 states per eV and atom at the Fermi level.", "The resistivity times λ is 10.2 × 10⁻¹⁶ Ω m² in the ab plane and 24.5 along c, with a harmonic mean of 12.7.", "The remaining notes are on the crystal's structure and ground state.", "The magnetic order is undecided, since the lowest states are too close to rank with confidence."]}, "run_times": {"this_property": ["r²SCAN single point with band energies, 5 runs (16 atoms, 384 k-points, spin-polarised): from 29 s (bands at 44 k-points) to 88 s (bands at 320 k-points) on 16 vCPUs (AMD EPYC), summing to 4.5 min.", "BoltzTraP2, band interpolation and Boltzmann transport, 3 runs (16 atoms): from 7 s (36 bands, 44 irreducible k-points) to 10 s (38 bands, 216 irreducible k-points) on 4 vCPUs (Intel Xeon), summing to 25 s.", "Together these used 73 vCPU-minutes."]}}